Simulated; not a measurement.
{"material": "amorphous Ge₁₂Sb₇Te₈₁", "family": "chalcogenide glasses", "design": {"Ge": 12, "As": 0, "Sb": 7, "Si": 0, "Ga": 0, "chalcogens": {"Te": 100}}, "nominal_atomic_percent": {"Ge": 12, "Sb": 7, "Te": 81.0}, "method": "A learned potential (a NEP fitted to r²SCAN-D3) cooled 16 melts of about 400 atoms from 1400 K at 0.5 K/ps in LAMMPS. The melts were cooled under 0.1 GPa, which was then released. The densities and neighbours are the potential's, at 300 K, over the 16 that stayed amorphous. The mean coordination counts an atom's neighbours, which lie within 1.18 times the sum of the covalent radii. The neighbours are counted in the same way. The rest are means over small cells, which the potential quenched faster. r²SCAN-D3 in the DFT code relaxed the atoms without spin, in a cell whose volume the potential had set, and HSE06 was run on the result. A gap lies between a cell's highest filled and lowest empty levels at Γ. The gap without tail states leaves about four orbitals per hundred atoms out of each band. The formation energy is from the elements' crystals, with no correction. The quench is many orders of magnitude faster than any real melt's, and the glass has no hydrogen or pores, so a deposited film may be denser or lighter. This composition may crystallise or unmix when it is really melted. In tests r²SCAN-D3 lowered the potential's resting cells by 20 to 75 meV/atom, so the potential's structures are approximate.", "check_against_measurements": {"summary": "This method's density was compared with 44 bulk chalcogenide glasses. It was 5% low on average and 12% low at worst, and a change between any two was off by 4.4% (root mean square). Between like glasses of one series it did no better than keeping the volume of an atom constant. The error follows the composition, for a reason that is unchecked. Ge–As–Se glasses with at most 25% Ge and at least 60% Se were 6 to 10% too light and GeS₂ 12%, while selenides with 33 to 40% Ge were within 2%, glasses with Ga within about 3%, and tellurides 0 to 5% too light. The number density is the same quantity over the known mean mass, so it has the same errors. No deposited film was compared, and nor was any gap, formation energy or coordination number.", "properties": {"density": {"bar": "met", "least_change_taken_as_resolved": "13%"}, "number density": {"bar": "met", "least_change_taken_as_resolved": "13%"}}}, "density_g_per_cm3": {"mean": 5.627, "standard_error": 0.006}, "atoms_per_nm3": {"mean": 28.098, "standard_error": 0.031}, "mean_coordination": {"mean": 2.657, "standard_error": 0.009}, "formation_energy_ev_per_atom": {"mean": 0.062, "standard_error": 0.002}, "r2scan_gap_ev": {"mean": 0.312, "standard_error": 0.039}, "r2scan_gap_without_tail_states_ev": {"mean": 0.9, "standard_error": 0.024}, "hse06_gap_ev": {"mean": 0.465, "standard_error": 0.066}, "hse06_gap_without_tail_states_ev": {"mean": 1.2, "standard_error": 0.028}, "each_glass_density_g_per_cm3": [5.607, 5.634, 5.606, 5.626, 5.63, 5.596, 5.635, 5.611, 5.651, 5.594, 5.639, 5.624, 5.651, 5.636, 5.599, 5.688], "neighbours": {"Ge": {"Ge": {"number": 0.047, "distance_angstrom": 2.522}, "Sb": {"number": 0.013, "distance_angstrom": 2.73}, "Te": {"number": 3.904, "distance_angstrom": 2.656}}, "Sb": {"Ge": {"number": 0.022, "distance_angstrom": 2.73}, "Te": {"number": 3.643, "distance_angstrom": 2.961}}, "Te": {"Ge": {"number": 0.578, "distance_angstrom": 2.656}, "Sb": {"number": 0.315, "distance_angstrom": 2.961}, "Te": {"number": 1.483, "distance_angstrom": 2.917}}}, "small_cells": {"asked": 6, "relaxed": 6, "with_hse06": 6, "whose_relaxation_ended_early": 0, "with_crystalline_order": 0}, "run_times": ["a learned potential's quench at 0.5 K/ps in LAMMPS, 4 melts to a run, 4 runs (400 atoms): 3,941 to 5,256 s each on 4 vCPUs (AMD EPYC, Intel Xeon).", "a learned potential's quench of 6 small cells in LAMMPS (82 atoms): 263 s on 4 vCPUs (AMD EPYC).", "r²SCAN-D3 relaxation, 6 runs (78 to 83 atoms): 238 to 912 s each on 16 vCPUs (AMD EPYC, Intel Xeon).", "r²SCAN-D3 single point, 6 runs (78 to 83 atoms): 11 to 34 s each on 16 vCPUs (AMD EPYC, Intel Xeon).", "HSE06 single point, 6 runs (78 to 83 atoms): 42 to 105 s each on 16 vCPUs (AMD EPYC, Intel Xeon)."]}